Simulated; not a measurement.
{"formula": "Li4V2(HPO4)3(PO4)", "space_group": "P1", "property": "magnetic ground state among collinear orders", "method": {"name": "r²SCAN+U (U = 1 eV on V)", "program": "dft", "known_error": "On oxides and halides with a U in our tests, it told rightly whether a magnet has a net moment or is an antiferromagnet in 158 of 184, missed measured ordered moments by 0.3 μB on average, and gave an order to 10 of 11 that really have none. Its competing phases and elements may have used any of our builds. Put on one zero, their energies agreed within 0.13 meV per atom in nine of ten, but about one magnetic run in fifty ended in another state."}, "notes": ["The moments are spins alone, and a site's is that within a sphere whose radius is about 0.4 of its atom's shortest bond.", "A label such as V1 counts that element's sites, in the structure's order.", "The polarisation is averaged over about 0.1 eV."], "caution": "Some of these results are doubtful; see the notes after them.", "structure": {"cell": {"a": 4.878, "b": 7.56, "c": 8.187, "alpha": 90.83, "beta": 91.06, "gamma": 103.16}, "sites": [["Li", "1a", 0, 0, 0], ["Li", "1a", 0.215, 0.3095, 0.7447], ["Li", "1a", 0.498, 0.4662, 0.2203], ["Li", "1a", 0.7403, 0.8342, 0.5241], ["V", "1a", 0.1117, 0.1522, 0.371], ["V", "1a", 0.6183, 0.6503, 0.8734], ["H", "1a", 0.0677, 0.6398, 0.4587], ["H", "1a", 0.1607, 0.6488, 0.227], ["H", "1a", 0.578, 0.1359, 0.8584], ["P", "1a", 0.2446, 0.9122, 0.7194], ["P", "1a", 0.49, 0.8957, 0.2055], ["P", "1a", 0.7332, 0.4092, 0.5364], ["P", "1a", 0.989, 0.3856, 0.021], ["O", "1a", 0.0984, 0.3448, 0.1901], ["O", "1a", 0.1334, 0.9612, 0.5554], ["O", "1a", 0.2354, 0.4931, 0.922], ["O", "1a", 0.2605, 1.0003, 0.1858], ["O", "1a", 0.3429, 0.6984, 0.2797], ["O", "1a", 0.3728, 0.0974, 0.8135], ["O", "1a", 0.468, 0.8008, 0.6971], ["O", "1a", 0.5093, 0.3224, 0.4111], ["O", "1a", 0.6097, 0.4503, 0.6974], ["O", "1a", 0.6146, 0.8541, 0.0448], ["O", "1a", 0.7123, 0.9742, 0.3342], ["O", "1a", 0.7744, 0.5064, 0.0477], ["O", "1a", 0.8635, 0.6064, 0.4593], ["O", "1a", 0.8653, 0.2093, 0.9255], ["O", "1a", 0.9701, 0.3102, 0.5539], ["O", "1a", 1.0048, 0.8149, 0.8254]], "relaxed_in": "r²SCAN+U (U = 1 eV on V)", "starting_structure": "a calculated one from the Materials Project"}, "values": {"magnetic_order": "ferromagnetic", "kind_of_order_is_decided_in_this_method": false, "net_moment_μB_per_formula_unit": 5.0, "magnetisation_T": 0.2, "site_moments_μB": {"V1": 2.09, "V2": 1.79}, "spin_polarisation_at_fermi_level_percent": 100, "whole_band_gap_of_the_insulating_spin_eV": 5.63, "list_of_orders": [{"order": "parallel spins", "energy_meV_per_magnetic_atom": 0}, {"order": "spins opposed in all of the V1–V1 pairs at 4.88 Å, none of the V1–V2 pairs at 5.64 Å and none at 5.67 Å", "energy_meV_per_magnetic_atom": 1.6}, {"order": "spins opposed in none of the V1–V1 pairs at 4.88 Å, all of the V1–V2 pairs at 5.64 Å and all at 5.67 Å", "energy_meV_per_magnetic_atom": 1.6}]}, "ground_state": {"method": "r²SCAN+U", "program": "dft", "energy_above_hull_meV_per_atom": 23}, "notes_on_the_results": {"notes": ["By their coarse meshes of k-points, the list's energies can be several meV off.", "The magnetic order is undecided, since the lowest states are too close to rank with confidence. One of them has opposed spins and no net moment, and the values are for another.", "This is the lowest state found from 17 collinear starts. The list's distances and energies, per V, are from rougher runs with fewer k-points, on the structure relaxed from parallel spins. With the two compared states relaxed and with the full k-points, the best other state (spins opposed in none of the V1–V1 pairs at 4.88 Å, all of V1–V2 at 5.64 Å and all at 5.67 Å) lies 1.1 meV per V higher. The list leaves out further states, from +2.1 up.", "The electrons with a U may settle in several states, and this is the lowest that a search found in this cell.", "The ground state's Fermi level lies about 0.1 eV above a gap of about 0.4 eV, with 1 electron between them for every 29 atoms, and about 0.1 eV below a gap of about 2.4 eV, with 1 hole between them for every 29 atoms. A functional without exact exchange, or a high symmetry, can spread out a carrier that the real crystal traps. It is a half-metal, with its gap in the minority spin.", "The crystal comes out as a metal with its U, which suits insulators: a U favours moments, and an order of charges or orbitals that would open a gap can be missed."]}}